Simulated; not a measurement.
{"formula": "Mg2In2Se4S", "space_group": "P-3m1", "property": "orbital make-up of the electronic states", "method": {"name": "r²SCAN+rVV10, with Löwdin's projections of the states", "program": "our DFT code", "known_error": "In our tests on 61 crystals, our DFT code and VASP agreed within 0.05 eV on a centre and 1 point on a share nine times in ten, but another choice of orbitals often changes a share by 10 to 60% of itself, and typically moves a centre by 0.1 eV, or by 0.3 for an early metal's d and 0.7 for a metal's p."}, "notes": ["Our DFT code projects the states on free atoms' orbitals, made orthogonal by Löwdin's method, and our own script averages over energy, so counts and shares are approximate.", "A shell's centre is the mean energy of the middle 80% of its filled states, over all its element's atoms, and its marks are the means around their 10% and 90% points. Its count includes its share of the bonds, so a formally empty shell has one too.", "Energies are from the valence-band top, and states are counted down to −17 eV. A shell may have gaps between its marks, so its centre is a mean and needn't be a level. Weight in a distant band can pull a mark far out, and the centre too.", "The shares of the highest filled and the lowest empty state are means over any states that are degenerate with them. Those within 0.3 eV can differ, since a flatter band nearby can outweigh that state.", "The rest of the states lies in shells that aren't named, such as most elements' outer s, or in no orbital, as between the atoms. Most metals' empty p shells aren't projected on, so their neighbours' counts and shares take in part of that weight.", "These states are calculated without spin–orbit coupling, which would split In 5p and Se 4p.", "The remaining notes are on the crystal's structure and ground state.", "The gap in r²SCAN+rVV10 is typically 20 to 30% too narrow, by our tests."], "structure": {"cell": {"a": 3.977, "c": 16.321}, "sites": [["Mg", "2d", "1/3", "2/3", 0.0901], ["In", "2d", "1/3", "2/3", 0.6745], ["Se", "2d", "1/3", "2/3", 0.403], ["Se", "2d", "1/3", "2/3", 0.8271], ["S", "1a", 0, 0, 0]], "relaxed_in": "r²SCAN+rVV10", "starting_structure": "a calculated one, made by putting other elements into a structure from the Materials Project or the Crystallography Open Database and relaxing it with the learned potential PET-OMat"}, "values": {"filled_shells": {"In 5s": {"electrons_per_atom": 1.0, "centre_eV": -6.28, "lower_mark_eV": -12.8, "upper_mark_eV": -3.9}, "In 5p": {"electrons_per_atom": 1.6, "centre_eV": null, "lower_mark_eV": null, "upper_mark_eV": -1.8}, "Se 4p": {"electrons_per_atom": 4.8, "centre_eV": -2.28, "lower_mark_eV": -4.9, "upper_mark_eV": -0.5}, "S 3p": {"electrons_per_atom": 5.4, "centre_eV": -2.03, "lower_mark_eV": -3.9, "upper_mark_eV": -0.6}}, "shares_within_0.3_eV_of_the_valence_band_top_percent": {"Se 4p": 86, "S 3p": 11, "In 5p": 1, "the rest": 2}, "shares_within_0.3_eV_of_the_conduction_band_bottom_percent": {"In 5s": 41, "Se 4p": 25, "In 5p": 8, "S 3p": 2, "the rest": 24}, "shares_of_the_highest_filled_state_percent": {"Se 4p": 89, "S 3p": 9, "In 5p": 1, "the rest": 2}, "shares_of_the_lowest_empty_state_percent": {"In 5s": 44, "Se 4p": 21, "In 5p": 7, "the rest": 28}}, "ground_state": {"method": "r²SCAN+rVV10", "program": "our DFT code", "energy_above_hull_meV_per_atom": 38, "magnetic_order": "none"}, "notes_on_the_results": {"notes": ["Part of In 5p lies far down, among the s bands, which pull its lower mark down to −12.9 eV, and can pull its centre too, which comes out at −5.45 eV, so neither is given as a value."]}, "run_times": {"this_property": ["Our DFT code, r²SCAN+rVV10 single point with density of states (9 atoms, 147 k-points, 1,024-point k-mesh for the density of states): 15 s on 16 vCPUs (AMD EPYC)."]}}